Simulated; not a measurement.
{"formula": "Mn5Pd10In4Sb", "space_group": "R-3m", "property": "relaxed structure and formation energy", "method": {"name": "r²SCAN", "program": "dft", "known_error": "On magnetic metals in our tests, it missed measured formation enthalpies by 0.08 eV per atom and volumes by 2% on average. Its competing phases and elements may have used any of our builds. Put on one zero, their energies agreed within 0.13 meV per atom in nine of ten, but about one magnetic run in fifty ended in another state."}, "notes": ["A learned potential took the relaxation's first steps, and DFT finished it. No distortion of lower symmetry was looked for, except any that an order of spins or orbitals brings, so the crystal may be unstable against one.", "The values with spin–orbit coupling rest on a further run, with no atom moved and the spins started along c. All the others leave it out.", "The hull is built from a list of measured and predicted phases of these elements, in the same method. Most of those were relaxed by a learned potential and then loosely by DFT, which in a few left the potential's cell as it was.", "In our tests the cohesive energies of 22 transition metals missed by 0.4 eV per atom on average, and a compound carries its elements' errors in proportion.", "The states at the Fermi level are averaged over about 0.1 eV.", "A label such as Mn1 counts that element's sites, in the structure's order.", "Our list of phases has no other structure of this formula, so none was compared.", "The relaxed crystal is itself among the listed phases, one from the Materials Project.", "r²SCAN can give a metal moments that are too large, or that the real one lacks, and can choose the wrong order."], "values": {"formation_energy_eV_per_atom": -0.541, "energy_above_hull_meV_per_atom": 12, "cohesive_energy_eV_per_atom": 4.01, "band_gap_eV": 0.0, "states_at_fermi_level_per_eV_per_atom": 0.4, "unenhanced_sommerfeld_coefficient_mJ_per_K2_per_mol_of_atoms": 0.94, "density_g_per_cm3": 9.79, "volume_Å3_per_atom": 16.28, "magnetic_order": "ferromagnetic", "kind_of_order_is_decided_in_this_method": true, "net_moment_μB_per_formula_unit": 22.2, "formation_energy_with_spin_orbit_eV_per_atom": -0.537, "band_gap_with_spin_orbit_eV": 0.0, "states_at_fermi_level_with_spin_orbit_per_eV_per_atom": 0.4, "dimensions_of_bonding": 3, "is_polar": false, "nearest_neighbours_Å": {"Mn–Pd": 2.73, "Pd–In": 2.76, "Pd–Sb": 2.76}, "neighbours": {"Mn1 and Mn3": "8 Pd at 2.76 to 2.77 Å and 6 In at 3.19 Å", "Mn2": "8 Pd at 2.73 to 2.81 Å, 3 In at 3.17 Å and 3 Sb at 3.22 Å", "Pd1, Pd3 and Pd4": "4 Mn at 2.73 to 2.77 Å, 4 In at 2.76 Å and 6 Pd at 3.19 to 3.20 Å", "Pd2": "3 Sb at 2.76 Å, 4 Mn (3 at 2.79 and 1 at 2.81 Å), 1 In at 2.79 Å and 6 Pd (3 at 3.19 and 3 at 3.20 Å)", "Pd5": "4 Mn (3 at 2.75 and 1 at 2.77 Å), 1 Sb at 2.77 Å, 3 In at 2.77 Å and 6 Pd at 3.20 Å", "In1 and In2": "8 Pd at 2.76 to 2.79 Å and 6 Mn at 3.17 to 3.19 Å", "Sb": "8 Pd (6 at 2.76 and 2 at 2.77 Å) and 6 Mn at 3.22 Å"}, "lowest_mixture_of_other_formulas": [{"formula": "Pd2MnIn", "space_group": "Fm-3m", "share_of_atoms": 0.35, "formation_energy_eV_per_atom": -0.563, "structure_is_from": "the Materials Project"}, {"formula": "Pd13In9", "space_group": "P-3m1", "share_of_atoms": 0.275, "formation_energy_eV_per_atom": -0.588, "structure_is_by_analogy": true}, {"formula": "MnPd", "space_group": "P4/mmm", "share_of_atoms": 0.225, "formation_energy_eV_per_atom": -0.544, "structure_is_from": "the Materials Project"}, {"formula": "MnPdSb", "space_group": "F-43m", "share_of_atoms": 0.15, "formation_energy_eV_per_atom": -0.478}], "energy_above_that_mixture_meV_per_atom": 12}, "structure": {"cell": {"a": 4.515, "c": 55.329}, "sites": [["Mn", "3a", 0, 0, 0], ["Mn", "6c", 0, 0, 0.201], ["Mn", "6c", 0, 0, 0.3998], ["Pd", "6c", 0, 0, 0.0498], ["Pd", "6c", 0, 0, 0.1501], ["Pd", "6c", 0, 0, 0.2503], ["Pd", "6c", 0, 0, 0.35], ["Pd", "6c", 0, 0, 0.45], ["In", "6c", 0, 0, 0.0996], ["In", "6c", 0, 0, 0.3002], ["Sb", "3b", 0, 0, 0.5]], "relaxed_in": "r²SCAN", "before_relaxation": {"source": "a calculated one from the Materials Project", "space_group": "R-3m", "cell": {"a": 4.544, "c": 55.584}, "sites": [["Mn", "3a", 0, 0, 0], ["Mn", "6c", 0, 0, 0.2004], ["Mn", "6c", 0, 0, 0.4], ["Pd", "6c", 0, 0, 0.05], ["Pd", "6c", 0, 0, 0.15], ["Pd", "6c", 0, 0, 0.25], ["Pd", "6c", 0, 0, 0.35], ["Pd", "6c", 0, 0, 0.4501], ["In", "6c", 0, 0, 0.0999], ["In", "6c", 0, 0, 0.3], ["Sb", "3b", 0, 0, 0.5]]}}, "notes_on_the_results": {"notes": ["The formation energy is relative to antiferromagnetic δ-Mn (lower in r²SCAN than its usual form), fcc Pd (ferromagnetic in r²SCAN, unlike the real metal; the moments lower that metal by about 10 meV per Pd atom), tetragonal In and rhombohedral Sb."]}, "run_times": {"relaxation_and_ground_state": ["The learned potential PET-OMat, first guess at the structure, which DFT may not use (20 atoms): 10 s on 4 vCPUs (AMD EPYC).", "r²SCAN single point, 8 runs (spin-polarised): from 7 s (20 atoms, 25 k-points) to 1.8 min (40 atoms, 484 k-points) on 16 vCPUs, summing to 9.1 min.", "r²SCAN single point, 18 runs (spin-polarised): from 25 s (20 atoms, 169 k-points, light settings) to 5.2 min (20 atoms, 968 k-points) on 4 vCPUs, summing to 32 min.", "r²SCAN single point, 4 runs (spin-polarised, light settings): from 4 s (40 atoms, 100 k-points) to 22 s (80 atoms, 400 k-points) on one H100 GPU, summing to 35 s.", "r²SCAN relaxation, 2 runs (20 atoms, spin-polarised, 4 steps): 22 s (128 k-points) and 79 s (968 k-points) on 16 vCPUs (AMD EPYC).", "r²SCAN relaxation (40 atoms, 484 k-points, spin-polarised, 4 steps): 8 s on one H100 GPU.", "r²SCAN relaxation (20 atoms, 968 k-points, spin-polarised, 4 steps): 94 s on 16 vCPUs (AMD EPYC).", "r²SCAN single point with band energies (20 atoms, 968 k-points, bands at 88 k-points, spin-polarised): 6 s on one H100 GPU.", "r²SCAN single point with density of states (20 atoms, 100 k-points, 800-point k-mesh for the density of states, spin-polarised): 72 s on 4 vCPUs (Intel Xeon 6975P-C).", "r²SCAN+SOC single point with density of states (20 atoms, 100 k-points, 800-point k-mesh for the density of states): 1.9 min on 16 vCPUs (AMD EPYC).", "Together these used 6.0 vCPU-hours and 49 s of an H100."]}}